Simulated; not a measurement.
{"formula": "BaMg2Bi2", "space_group": "Fddd", "property": "band gap", "method": {"name": "HSE06, without phonons or spin–orbit coupling, but for the values that name the coupling", "program": "dft", "known_error": "In our tests on 56 compounds of Tl, Pb or Bi, HSE06 without spin–orbit coupling missed the measured gap by 0.5 eV on average, and was usually too wide."}, "notes": ["The change that spin–orbit coupling makes to the gap is from HSE06 made self-consistent with it.", "The gap with the coupling is the one to compare with measurement.", "In our tests on 16 gaps under 4 eV, HSE06 with the coupling was 0.2 eV narrower than measured on average, and it can be 1 eV narrower in an ionic crystal.", "The remaining notes are on the crystal's structure and ground state.", "The ground state's two gaps alone don't show whether spin–orbit coupling has inverted the bands."], "caution": "Some of these results are doubtful; see the notes after them.", "structure": {"origin_choice": 2, "cell": {"a": 9.778, "b": 11.835, "c": 11.981}, "sites": [["Ba", "8a", 0.125, 0.125, 0.125], ["Mg", "16f", 0.125, 0.4934, 0.125], ["Bi", "16g", 0.125, 0.125, 0.4161]], "relaxed_in": "r²SCAN+rVV10", "starting_structure": "a calculated one from the Alexandria database"}, "values": {"band_gap_eV": 0.76, "gap_type": "direct", "valence_top_at": "Γ", "conduction_bottom_at": "Γ", "least_direct_gap_eV": 0.76, "band_gap_with_spin_orbit_eV": 0.2, "least_direct_gap_with_spin_orbit_eV": 0.2}, "ground_state": {"method": "r²SCAN+rVV10", "program": "dft", "energy_above_hull_meV_per_atom": 87, "band_gap_eV": 0.6, "band_gap_with_spin_orbit_eV": 0.11, "magnetic_order": "none"}, "notes_on_the_results": {"notes": ["In so narrow a gap the coupling may have inverted the bands, which this calculation doesn't check.", "The remaining notes are on the crystal's structure and ground state.", "The crystal lies 87 meV per atom above another structure of this formula, a measured one (COD 7221204) in space group P-3m1."]}, "run_times": {"this_property": ["HSE06 single point with band energies, 3 runs (10 atoms): from 9 s (16 k-points, bands at 1 k-point) to 12 s (4×4×4 k-mesh, bands at 1 k-point) on 16 vCPUs (AMD EPYC), summing to 31 s.", "HSE06+SOC single point (10 atoms, 3×3×3 k-mesh): 1.9 min on 16 vCPUs (Intel Xeon).", "HSE06+SOC single point with band energies, 2 runs (10 atoms, 3×3×3 k-mesh, bands at 4 k-points): 2.8 to 3.1 min each on 32 vCPUs (Intel Xeon).", "Together these used 3.8 vCPU-hours."]}}